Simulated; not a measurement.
{"formula": "Tl3VS4", "space_group": "I-43m", "property": "relaxed structure and ground state", "method": {"name": "PBEsol", "program": "VASP 6.6.1", "in_general": "The crystal is relaxed with density functional theory in VASP, a plane-wave PAW code, using PBEsol, a GGA functional, with spin. DFT starts from a learned potential's guess (PET-MAD or PET-OMat) where that lies near the starting structure, and from the starting structure too where the guess goes far. A few collinear magnetic orders are tried wherever a moment survives, and the relaxation keeps the starting symmetry unless such an order lowers it. All this is at 0 K, for perfectly ordered crystals, without zero-point energy, spin–orbit coupling, a Hubbard U or long-range dispersion forces. VASP gives the energies, forces and stresses, and our own optimiser moves the atoms and the cell, with the stress corrected for the finite cutoff.", "caveats": ["Spin–orbit coupling, which is left out, may narrow this gap. In our tests on 202 insulators with thallium, pooled over methods from PBE and r²SCAN to hybrids and G₀W₀, it took 0.15 eV off the gap in the median, and up to 1.0."]}, "values": {"volume_Å3_per_atom": 25.77, "density_g_per_cm3": 6.38, "formation_energy_eV_per_atom": -0.577, "band_gap_eV": 1.86, "least_direct_gap_eV": 1.86, "magnetic_order": "none"}, "structure": {"cell": {"a": 7.443}, "sites": [["Tl", "6b", 0, 0.5, 0.5], ["V", "2a", 0, 0, 0], ["S", "8c", 0.1667, 0.1667, 0.1667]], "relaxed_in": "PBEsol", "starting_structure": "a measured one from the Crystallography Open Database", "before_relaxation": {"space_group": "I-43m", "cell": {"a": 7.504}, "sites": [["Tl", "6b", 0, 0.5, 0.5], ["V", "2a", 0, 0, 0], ["S", "8c", 0.167, 0.167, 0.167]]}}, "measured": ["Measured at an unlisted temperature: a = 7.504 Å (Comptes Rendus Hebdomadaires des Seances de l'Academie des Sciences, Serie C, Sciences Chimiques 287, 47, 1978; COD 1530958). The relaxed volume is 2.4% smaller. In the measured cell, the relaxed fractional coordinates put every atom within 0.01 Å of its measured place."], "notes_on_the_results": {"notes": ["Relaxed Tl₃VS₄: space group I-43m, 8 atoms in the primitive cell, 25.77 Å³ per atom, 6.38 g/cm³", "Neighbours: Tl has 4 S at 3.04 Å, 4 Tl at 3.72 Å and 2 V at 3.72 Å. V has 4 S at 2.15 Å [VS₄ tetrahedron]. S has 1 V at 2.15 Å and 3 Tl at 3.04 Å.", "Formation energy: −0.577 eV per atom, from hcp Tl (space group P6_3/mmc), bcc V (space group Im-3m) and orthorhombic S₈ (space group Fddd).", "Magnetism: no moments survive from a start with parallel spins.", "Band gap (PBEsol): 1.86 eV, direct, at N. Spin–orbit coupling, which is left out, may narrow this gap. In our tests on 202 insulators with thallium, pooled over methods from PBE and r²SCAN to hybrids and G₀W₀, it took 0.15 eV off the gap in the median, and up to 1.0."]}, "run_times": {"this_calculation": ["VASP, PBEsol single point (8 atoms, 3×3×3 k-mesh, spin-polarised, light settings): 35 s on 16 vCPUs (AMD EPYC).", "The learned potential PET-OMat, finite-difference Hessian to precondition DFT's relaxation, 2 runs (8 atoms): 10 to 13 s each on 4 vCPUs (AMD EPYC).", "VASP, PBEsol relaxation, 2 runs (8 atoms): 66 s (3×3×3 k-mesh, 4 steps) and 69 s (5×5×5 k-mesh, 3 steps) on 16 vCPUs (AMD EPYC).", "VASP, PBEsol single point with band energies (8 atoms, 4×4×4 k-mesh, bands at 58 k-points): 80 s on 16 vCPUs (AMD EPYC).", "Together these used 68 vCPU-minutes."]}}